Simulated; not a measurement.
{"formula": "YPt2Au", "space_group": "I-4m2", "property": "relaxed structure and formation energy", "method": {"name": "r²SCAN", "program": "our DFT code", "known_error": "On alloys and other crystals with few anions or none in our tests, it missed measured formation enthalpies by 0.05 eV per atom and volumes by 1.5% on average. Its competing phases and elements may have used any of our builds. Put on one zero, their energies agreed within 0.13 meV per atom in nine of ten, but about one magnetic run in fifty ended in another state."}, "notes": ["A learned potential took the relaxation's first steps, and DFT finished it. No distortion of lower symmetry was looked for, except any that an order of spins or orbitals brings, so the crystal may be unstable against one.", "The values with spin–orbit coupling rest on a further run, with no atom moved. All the others leave it out. In our tests on six compounds, our DFT code and VASP differed by 0.01 eV per atom on average in the coupling's effect on the formation energy.", "The hull is built from a list of measured and predicted phases of these elements, in the same method. Most of those were relaxed by a learned potential and then loosely by DFT, which in a few left the potential's cell as it was.", "In our tests the cohesive energies of 22 transition metals missed by 0.4 eV per atom on average, and a compound carries its elements' errors in proportion.", "The states at the Fermi level are averaged over about 0.1 eV.", "A label such as Pt1 counts that element's sites, in the structure's order.", "The formation energy is relative to hcp Y (ferromagnetic in r²SCAN, unlike the real metal; the moments lower that metal by about 40 meV per Y atom), fcc Pt and fcc Au.", "Our list of phases has no other structure of this formula, so none was compared."], "structure": {"cell": {"a": 4.075, "c": 8.685}, "sites": [["Y", "2a", 0, 0, 0], ["Pt", "2b", 0, 0, 0.5], ["Pt", "2c", 0, 0.5, 0.25], ["Au", "2d", 0, 0.5, 0.75]], "relaxed_in": "r²SCAN", "before_relaxation": {"source": "a calculated one from the Alexandria database", "space_group": "I-4m2", "cell": {"a": 4.12, "c": 8.711}, "sites": [["Y", "2a", 0, 0, 0], ["Pt", "2b", 0, 0, 0.5], ["Pt", "2c", 0, 0.5, 0.25], ["Au", "2d", 0, 0.5, 0.75]]}}, "values": {"formation_energy_eV_per_atom": -0.905, "energy_above_hull_meV_per_atom": 70, "cohesive_energy_eV_per_atom": 5.63, "band_gap_eV": 0.0, "states_at_fermi_level_per_eV_per_atom": 0.24, "unenhanced_sommerfeld_coefficient_mJ_per_K2_per_mol_of_atoms": 0.57, "density_g_per_cm3": 15.56, "volume_Å3_per_atom": 18.03, "magnetic_order": "none", "formation_energy_with_spin_orbit_eV_per_atom": -0.873, "band_gap_with_spin_orbit_eV": 0.0, "states_at_fermi_level_with_spin_orbit_per_eV_per_atom": 0.25, "dimensions_of_bonding": 3, "is_polar": false, "nearest_neighbours_Å": {"Pt–Au": 2.88, "Y–Pt": 2.88}, "neighbours": {"Y": "8 Pt (4 at 2.88 and 4 at 2.98 Å) and 4 Au at 2.98 Å [cuboctahedron]", "Pt1": "4 Y at 2.88 Å, 4 Pt at 2.98 Å and 4 Au at 2.98 Å [cuboctahedron]", "Pt2": "4 Au at 2.88 Å, 4 Y at 2.98 Å and 4 Pt at 2.98 Å [cuboctahedron]", "Au": "8 Pt (4 at 2.88 and 4 at 2.98 Å) and 4 Y at 2.98 Å [cuboctahedron]"}, "lowest_mixture_of_other_formulas": [{"formula": "Y2Pt5Au", "space_group": "Pbam", "share_of_atoms": 0.8, "formation_energy_eV_per_atom": -1.029, "structure_is_from": "Alexandria"}, {"formula": "YAu3", "space_group": "Pmmn", "share_of_atoms": 0.2, "formation_energy_eV_per_atom": -0.759, "structure_is_from": "the Materials Project"}], "energy_above_that_mixture_meV_per_atom": 70}, "notes_on_the_results": {"notes": ["No lower state came from starting with parallel spins."]}, "run_times": {"relaxation_and_ground_state": ["The learned potential PET-MAD, first guess at the structure, which DFT may not use (4 atoms): 8 s on 4 vCPUs (AMD EPYC).", "Our DFT code, r²SCAN single point, 4 runs (4 atoms): from 10 s (432 k-points, light settings) to 15 s (432 k-points, spin-polarised, light settings) on 4 vCPUs (Intel Xeon), summing to 50 s.", "Our DFT code, r²SCAN relaxation (4 atoms, 600 k-points, 5 steps): 15 s on 4 vCPUs (Intel Xeon).", "Our DFT code, r²SCAN relaxation (4 atoms, 3,200 k-points, 5 steps): 16 s on 16 vCPUs (Intel Xeon).", "Our DFT code, r²SCAN single point with band energies (4 atoms, 600 k-points, bands at 278 k-points): 30 s on 4 vCPUs (Intel Xeon).", "Our DFT code, r²SCAN single point with density of states (4 atoms, 2,025 k-points): 26 s on 4 vCPUs (Intel Xeon).", "Our DFT code, r²SCAN+SOC single point with density of states (4 atoms, 2,025 k-points): 26 s on 16 vCPUs (Intel Xeon).", "Together these used 20 vCPU-minutes."]}}